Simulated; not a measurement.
{"formula": "Sr3GeO5", "space_group": "I4cm", "property": "elastic stiffness", "method": {"name": "r²SCAN, from the stresses under strains of about 1% with the atoms relaxed, at 0 K", "program": "dft", "known_error": "In our tests of r²SCAN on semiconductors and insulators without moments, the bulk modulus was typically 6% from the measured one (167 crystals), and the shear modulus 4%, mostly too high (57)."}, "notes": ["The constants are the independent ones, in Voigt's notation, with x along a and y in the plane of a and b.", "The first three moduli are a polycrystal's, as Hill's means of Reuss's and Voigt's bounds, and they give the sound speeds and the Debye temperature. The hydrostatic bulk modulus is a single crystal's, in the limit of zero pressure. The minimum conductivity is Cahill's estimate of what vibrations alone would carry in the same solid fully disordered, at high temperature, and isn't the crystal's.", "An elastically stable crystal can still have unstable vibrations.", "The remaining notes are on the crystal's structure and ground state.", "The gap in r²SCAN is typically 20 to 30% too narrow, by our tests."], "caution": "The crystal's structure or ground state is in some doubt; see the notes after the results.", "values": {"bulk_modulus_GPa": 82.2, "shear_modulus_GPa": 51.3, "young_modulus_GPa": 127, "poisson_ratio": 0.24, "elastically_stable": true, "elastic_constants_GPa": {"C11": 139, "C12": 41.5, "C13": 60.8, "C33": 138, "C44": 65.8, "C66": 48.1}, "density_g_per_cm3": 5.18, "hydrostatic_bulk_modulus_GPa": 82.1, "bulk_modulus_bounds_GPa": [82.1, 82.4], "shear_modulus_bounds_GPa": [49.9, 52.8], "universal_anisotropy_index": 0.29, "bulk_over_shear_modulus": 1.6, "young_moduli_along_x_y_z_GPa": [110, 110, 96.9], "linear_compressibilities_along_x_y_z_per_TPa": [4.42, 4.42, 3.36], "longitudinal_sound_speed_km_per_s": 5.4, "transverse_sound_speed_km_per_s": 3.15, "mean_sound_speed_km_per_s": 3.49, "debye_temperature_K": 423, "minimum_lattice_thermal_conductivity_W_per_m_K": 1.1}, "structure": {"cell": {"a": 6.878, "c": 11.27}, "sites": [["Sr", "4a", 0, 0, 0], ["Sr", "8c", 0.1804, 0.6804, 0.2411], ["Ge", "4b", 0.5, 0, 0.4899], ["O", "4a", 0, 0, 0.2303], ["O", "8c", 0.1406, 0.6406, 0.5869], ["O", "8c", 0.1407, 0.6407, 0.8928]], "relaxed_in": "r²SCAN", "starting_structure": "a calculated one from the Materials Project"}, "ground_state": {"method": "r²SCAN", "program": "dft", "energy_above_hull_meV_per_atom": 24, "magnetic_order": "none"}, "notes_on_the_results": {"notes": ["The remaining notes are on the crystal's structure and ground state.", "Another structure of this formula, one from the Materials Project in space group P4/ncc, lies 18 meV per atom below the crystal."]}, "run_times": {"this_property": ["r²SCAN relaxation in a fixed cell for the elastic constants, 4 runs (18 atoms, 75 k-points): from 16 s (1 step) to 79 s (6 steps) on 4 vCPUs (Intel Xeon 6975P-C), summing to 3.2 min.", "r²SCAN relaxation in a fixed cell for the elastic constants (18 atoms, 75 k-points, 5 steps): 16 s on 16 vCPUs (AMD EPYC).", "Together these used 17 vCPU-minutes."]}}